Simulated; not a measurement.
{"formula": "BaTa6O16", "space_group": "Amm2", "property": "shifts of the vibrations at Γ with pressure", "method": {"name": "harmonic modes at Γ, from force constants by perturbation theory in r²SCAN, in cells with 2% less and more volume, with the shape and atoms relaxed", "program": "The DFT code, with our own scripts for the modes and their slopes", "known_error": "In our tests on 14 insulators without moments, half of 62 measured slopes, all under 10 cm⁻¹ per GPa, were met within 0.4, and nine in ten within 1.1."}, "notes": ["A Grüneisen parameter is −d ln ν/d ln V, and a slope is that times the frequency over the bulk modulus, both at zero pressure and 0 K.", "A line whose frequency is imaginary or zero is given no shift.", "Under 50 cm⁻¹ neither a Grüneisen parameter nor a slope counts as a value, since a small error in the forces can change them much.", "In our tests, two codes' Grüneisen parameters differed by up to 0.15 for lines above 170 cm⁻¹, and mostly by up to 0.4 for those from 90 to 150, and none under 90 was compared. For a line near 90 cm⁻¹ that pressure softens fast, they were −5.9 and −4.4.", "Polar modes are taken at their transverse frequencies.", "A negative frequency is an imaginary one.", "The values leave out spin–orbit coupling.", "The remaining notes are on the crystal's structure and ground state.", "The gap in r²SCAN is typically 20 to 30% too narrow, by our tests."], "caution": "Some of these results are doubtful; see the notes after them.", "values": {"highest_mode_slope_cm-1_per_GPa": null, "highest_mode_gruneisen_parameter": null, "least_gruneisen_parameter_of_modes_from_50_cm-1": null, "modes": [{"frequency_cm-1": -55, "symmetry": "B1", "allowed_in": "Raman and infrared", "gruneisen_parameter": null, "slope_cm-1_per_GPa": null, "kinetic_energy_and_motion": "Ta 87%"}, {"frequency_cm-1": -46, "symmetry": "A2", "allowed_in": "Raman", "gruneisen_parameter": null, "slope_cm-1_per_GPa": null, "kinetic_energy_and_motion": "Ta 100%"}, {"frequency_cm-1": -40, "symmetry": "B1", "allowed_in": "Raman and infrared", "gruneisen_parameter": null, "slope_cm-1_per_GPa": null, "kinetic_energy_and_motion": "Ta 93%"}, {"frequency_cm-1": 30, "symmetry": "B1", "allowed_in": "Raman and infrared", "gruneisen_parameter": null, "slope_cm-1_per_GPa": null, "kinetic_energy_and_motion": "Ta 94%"}, {"frequency_cm-1": 40, "symmetry": "B2", "allowed_in": "Raman and infrared", "gruneisen_parameter": null, "slope_cm-1_per_GPa": null, "kinetic_energy_and_motion": "Ba 55%, Ta 37%"}, {"frequency_cm-1": 55, "symmetry": "A2", "allowed_in": "Raman", "gruneisen_parameter": null, "slope_cm-1_per_GPa": null, "kinetic_energy_and_motion": "Ta 99%"}, {"frequency_cm-1": 80, "symmetry": "B2", "allowed_in": "Raman and infrared", "gruneisen_parameter": null, "slope_cm-1_per_GPa": null, "kinetic_energy_and_motion": "Ta 71%, O 17%"}, {"frequency_cm-1": 83, "symmetry": "A1", "allowed_in": "Raman and infrared", "gruneisen_parameter": null, "slope_cm-1_per_GPa": null, "kinetic_energy_and_motion": "Ta 84%"}, {"frequency_cm-1": 86, "symmetry": "B1", "allowed_in": "Raman and infrared", "gruneisen_parameter": null, "slope_cm-1_per_GPa": null, "kinetic_energy_and_motion": "Ta 49%, O 32%, Ba 19%"}, {"frequency_cm-1": 107, "symmetry": "B2", "allowed_in": "Raman and infrared", "gruneisen_parameter": null, "slope_cm-1_per_GPa": null, "kinetic_energy_and_motion": "Ta 45%, O 37%, Ba 18%"}, {"frequency_cm-1": 114, "symmetry": "A1", "allowed_in": "Raman and infrared", "gruneisen_parameter": null, "slope_cm-1_per_GPa": null, "kinetic_energy_and_motion": "Ba 47%, Ta 44%"}, {"frequency_cm-1": 127, "symmetry": "B2", "allowed_in": "Raman and infrared", "gruneisen_parameter": null, "slope_cm-1_per_GPa": null, "kinetic_energy_and_motion": "Ta 74%, O 24%"}, {"frequency_cm-1": 135, "symmetry": "B1", "allowed_in": "Raman and infrared", "gruneisen_parameter": null, "slope_cm-1_per_GPa": null, "kinetic_energy_and_motion": "Ba 65%, O 34%"}, {"frequency_cm-1": 145, "symmetry": "B2", "allowed_in": "Raman and infrared", "gruneisen_parameter": null, "slope_cm-1_per_GPa": null, "kinetic_energy_and_motion": "Ta 53%, O 47%"}, {"frequency_cm-1": 154, "symmetry": "A1", "allowed_in": "Raman and infrared", "gruneisen_parameter": null, "slope_cm-1_per_GPa": null, "kinetic_energy_and_motion": "O 54%, Ta 41%"}, {"frequency_cm-1": 158, "symmetry": "B2", "allowed_in": "Raman and infrared", "gruneisen_parameter": null, "slope_cm-1_per_GPa": null, "kinetic_energy_and_motion": "O 61%, Ta 38%"}, {"frequency_cm-1": 170, "symmetry": "A1", "allowed_in": "Raman and infrared", "gruneisen_parameter": null, "slope_cm-1_per_GPa": null, "kinetic_energy_and_motion": "Ta 43%, O 40%, Ba 17%"}, {"frequency_cm-1": 179, "symmetry": "B2", "allowed_in": "Raman and infrared", "gruneisen_parameter": null, "slope_cm-1_per_GPa": null, "kinetic_energy_and_motion": "O 64%, Ta 35%"}, {"frequency_cm-1": 183, "symmetry": "A1", "allowed_in": "Raman and infrared", "gruneisen_parameter": null, "slope_cm-1_per_GPa": null, "kinetic_energy_and_motion": "Ta 54%, O 37%"}, {"frequency_cm-1": 197, "symmetry": "A1", "allowed_in": "Raman and infrared", "gruneisen_parameter": null, "slope_cm-1_per_GPa": null, "kinetic_energy_and_motion": "Ta 52%, O 48%"}, {"frequency_cm-1": 201, "symmetry": "B2", "allowed_in": "Raman and infrared", "gruneisen_parameter": null, "slope_cm-1_per_GPa": null, "kinetic_energy_and_motion": "Ta 56%, O 44%"}, {"frequency_cm-1": 206, "symmetry": "A1", "allowed_in": "Raman and infrared", "gruneisen_parameter": null, "slope_cm-1_per_GPa": null, "kinetic_energy_and_motion": "O 80%, Ta 18%"}, {"frequency_cm-1": 211, "symmetry": "B2", "allowed_in": "Raman and infrared", "gruneisen_parameter": null, "slope_cm-1_per_GPa": null, "kinetic_energy_and_motion": "O 89%"}, {"frequency_cm-1": 222, "symmetry": "A1", "allowed_in": "Raman and infrared", "gruneisen_parameter": null, "slope_cm-1_per_GPa": null, "kinetic_energy_and_motion": "Ta 52%, O 47%"}, {"frequency_cm-1": 228, "symmetry": "B1", "allowed_in": "Raman and infrared", "gruneisen_parameter": null, "slope_cm-1_per_GPa": null, "kinetic_energy_and_motion": "O 99%"}, {"frequency_cm-1": 234, "symmetry": "A2", "allowed_in": "Raman", "gruneisen_parameter": null, "slope_cm-1_per_GPa": null, "kinetic_energy_and_motion": "O 100%"}, {"frequency_cm-1": 253, "symmetry": "B1", "allowed_in": "Raman and infrared", "gruneisen_parameter": null, "slope_cm-1_per_GPa": null, "kinetic_energy_and_motion": "O 100%"}, {"frequency_cm-1": 258, "symmetry": "A1", "allowed_in": "Raman and infrared", "gruneisen_parameter": null, "slope_cm-1_per_GPa": null, "kinetic_energy_and_motion": "O 83%, Ta 16%"}, {"frequency_cm-1": 265, "symmetry": "B2", "allowed_in": "Raman and infrared", "gruneisen_parameter": null, "slope_cm-1_per_GPa": null, "kinetic_energy_and_motion": "O 94%"}, {"frequency_cm-1": 270, "symmetry": "A2", "allowed_in": "Raman", "gruneisen_parameter": null, "slope_cm-1_per_GPa": null, "kinetic_energy_and_motion": "O 100%"}, {"frequency_cm-1": 279, "symmetry": "B2", "allowed_in": "Raman and infrared", "gruneisen_parameter": null, "slope_cm-1_per_GPa": null, "kinetic_energy_and_motion": "O 73%, Ta 27%"}, {"frequency_cm-1": 288, "symmetry": "A2", "allowed_in": "Raman", "gruneisen_parameter": null, "slope_cm-1_per_GPa": null, "kinetic_energy_and_motion": "O 100%"}, {"frequency_cm-1": 294, "symmetry": "B1", "allowed_in": "Raman and infrared", "gruneisen_parameter": null, "slope_cm-1_per_GPa": null, "kinetic_energy_and_motion": "O 99%"}, {"frequency_cm-1": 302, "symmetry": "A1", "allowed_in": "Raman and infrared", "gruneisen_parameter": null, "slope_cm-1_per_GPa": null, "kinetic_energy_and_motion": "O 78%, Ta 22%"}, {"frequency_cm-1": 310, "symmetry": "B2", "allowed_in": "Raman and infrared", "gruneisen_parameter": null, "slope_cm-1_per_GPa": null, "kinetic_energy_and_motion": "O 71%, Ta 28%"}, {"frequency_cm-1": 314, "symmetry": "A1", "allowed_in": "Raman and infrared", "gruneisen_parameter": null, "slope_cm-1_per_GPa": null, "kinetic_energy_and_motion": "O 89%"}, {"frequency_cm-1": 318, "symmetry": "B1", "allowed_in": "Raman and infrared", "gruneisen_parameter": null, "slope_cm-1_per_GPa": null, "kinetic_energy_and_motion": "O 100%"}, {"frequency_cm-1": 330, "symmetry": "A2", "allowed_in": "Raman", "gruneisen_parameter": null, "slope_cm-1_per_GPa": null, "kinetic_energy_and_motion": "O 100%"}, {"frequency_cm-1": 330, "symmetry": "B2", "allowed_in": "Raman and infrared", "gruneisen_parameter": null, "slope_cm-1_per_GPa": null, "kinetic_energy_and_motion": "O 71%, Ta 29%"}, {"frequency_cm-1": 337, "symmetry": "A1", "allowed_in": "Raman and infrared", "gruneisen_parameter": null, "slope_cm-1_per_GPa": null, "kinetic_energy_and_motion": "O 83%, Ta 17%"}, {"frequency_cm-1": 339, "symmetry": "B1", "allowed_in": "Raman and infrared", "gruneisen_parameter": null, "slope_cm-1_per_GPa": null, "kinetic_energy_and_motion": "O 99%"}, {"frequency_cm-1": 353, "symmetry": "B2", "allowed_in": "Raman and infrared", "gruneisen_parameter": null, "slope_cm-1_per_GPa": null, "kinetic_energy_and_motion": "O 97%"}, {"frequency_cm-1": 355, "symmetry": "A1", "allowed_in": "Raman and infrared", "gruneisen_parameter": null, "slope_cm-1_per_GPa": null, "kinetic_energy_and_motion": "O 80%, Ta 20%"}, {"frequency_cm-1": 366, "symmetry": "A1", "allowed_in": "Raman and infrared", "gruneisen_parameter": null, "slope_cm-1_per_GPa": null, "kinetic_energy_and_motion": "O 87%"}, {"frequency_cm-1": 388, "symmetry": "A1", "allowed_in": "Raman and infrared", "gruneisen_parameter": null, "slope_cm-1_per_GPa": null, "kinetic_energy_and_motion": "O 83%, Ta 17%"}, {"frequency_cm-1": 410, "symmetry": "B2", "allowed_in": "Raman and infrared", "gruneisen_parameter": null, "slope_cm-1_per_GPa": null, "kinetic_energy_and_motion": "O 92%; stretches Ta–O"}, {"frequency_cm-1": 450, "symmetry": "B2", "allowed_in": "Raman and infrared", "gruneisen_parameter": null, "slope_cm-1_per_GPa": null, "kinetic_energy_and_motion": "O 99%; stretches Ta–O"}, {"frequency_cm-1": 452, "symmetry": "B1", "allowed_in": "Raman and infrared", "gruneisen_parameter": null, "slope_cm-1_per_GPa": null, "kinetic_energy_and_motion": "O 100%; stretches Ta–O"}, {"frequency_cm-1": 456, "symmetry": "A1", "allowed_in": "Raman and infrared", "gruneisen_parameter": null, "slope_cm-1_per_GPa": null, "kinetic_energy_and_motion": "O 93%; stretches Ta–O"}, {"frequency_cm-1": 497, "symmetry": "A2", "allowed_in": "Raman", "gruneisen_parameter": null, "slope_cm-1_per_GPa": null, "kinetic_energy_and_motion": "O 100%; stretches Ta–O"}, {"frequency_cm-1": 510, "symmetry": "B2", "allowed_in": "Raman and infrared", "gruneisen_parameter": null, "slope_cm-1_per_GPa": null, "kinetic_energy_and_motion": "O 99%; stretches Ta–O"}, {"frequency_cm-1": 510, "symmetry": "A1", "allowed_in": "Raman and infrared", "gruneisen_parameter": null, "slope_cm-1_per_GPa": null, "kinetic_energy_and_motion": "O 91%"}, {"frequency_cm-1": 523, "symmetry": "B1", "allowed_in": "Raman and infrared", "gruneisen_parameter": null, "slope_cm-1_per_GPa": null, "kinetic_energy_and_motion": "O 100%; stretches Ta–O"}, {"frequency_cm-1": 529, "symmetry": "A2", "allowed_in": "Raman", "gruneisen_parameter": null, "slope_cm-1_per_GPa": null, "kinetic_energy_and_motion": "O 100%; stretches Ta–O"}, {"frequency_cm-1": 545, "symmetry": "B1", "allowed_in": "Raman and infrared", "gruneisen_parameter": null, "slope_cm-1_per_GPa": null, "kinetic_energy_and_motion": "O 100%; stretches Ta–O"}, {"frequency_cm-1": 562, "symmetry": "B2", "allowed_in": "Raman and infrared", "gruneisen_parameter": null, "slope_cm-1_per_GPa": null, "kinetic_energy_and_motion": "O 100%; stretches Ta–O"}, {"frequency_cm-1": 570, "symmetry": "B1", "allowed_in": "Raman and infrared", "gruneisen_parameter": null, "slope_cm-1_per_GPa": null, "kinetic_energy_and_motion": "O 100%; stretches Ta–O"}, {"frequency_cm-1": 581, "symmetry": "A1", "allowed_in": "Raman and infrared", "gruneisen_parameter": null, "slope_cm-1_per_GPa": null, "kinetic_energy_and_motion": "O 100%; stretches Ta–O"}, {"frequency_cm-1": 616, "symmetry": "B2", "allowed_in": "Raman and infrared", "gruneisen_parameter": null, "slope_cm-1_per_GPa": null, "kinetic_energy_and_motion": "O 99%; stretches Ta–O"}, {"frequency_cm-1": 639, "symmetry": "A1", "allowed_in": "Raman and infrared", "gruneisen_parameter": null, "slope_cm-1_per_GPa": null, "kinetic_energy_and_motion": "O 97%; stretches Ta–O"}, {"frequency_cm-1": 686, "symmetry": "A1", "allowed_in": "Raman and infrared", "gruneisen_parameter": null, "slope_cm-1_per_GPa": null, "kinetic_energy_and_motion": "O 99%; stretches Ta–O"}, {"frequency_cm-1": 688, "symmetry": "B2", "allowed_in": "Raman and infrared", "gruneisen_parameter": null, "slope_cm-1_per_GPa": null, "kinetic_energy_and_motion": "O 99%; stretches Ta–O"}, {"frequency_cm-1": 821, "symmetry": "B2", "allowed_in": "Raman and infrared", "gruneisen_parameter": null, "slope_cm-1_per_GPa": null, "kinetic_energy_and_motion": "O 98%; stretches Ta–O"}, {"frequency_cm-1": 882, "symmetry": "A1", "allowed_in": "Raman and infrared", "gruneisen_parameter": null, "slope_cm-1_per_GPa": null, "kinetic_energy_and_motion": "O 99%; stretches Ta–O"}, {"frequency_cm-1": 891, "symmetry": "A1", "allowed_in": "Raman and infrared", "gruneisen_parameter": null, "slope_cm-1_per_GPa": null, "kinetic_energy_and_motion": "O 98%; stretches Ta–O"}, {"frequency_cm-1": 895, "symmetry": "B2", "allowed_in": "Raman and infrared", "gruneisen_parameter": null, "slope_cm-1_per_GPa": null, "kinetic_energy_and_motion": "O 98%; stretches Ta–O"}], "bulk_modulus_GPa": 206, "percent_change_of_axes_for_1_percent_of_volume": {"a": 0.24, "b": 0.42, "c": 0.34}}, "structure": {"cell": {"a": 3.882, "b": 10.283, "c": 15.124}, "sites": [["Ba", "2a", 0, 0, -0.0001], ["Ta", "2b", 0.5, 0, 0.1943], ["Ta", "2b", 0.5, 0, 0.4074], ["Ta", "4e", 0.5, 0.1852, 0.5848], ["Ta", "4e", 0.5, 0.1858, 0.8334], ["O", "2a", 0, 0, 0.1856], ["O", "2a", 0, 0, 0.4032], ["O", "2b", 0.5, 0, 0.5427], ["O", "2b", 0.5, 0, 0.8777], ["O", "4d", 0, 0.1763, 0.8515], ["O", "4d", 0, 0.1908, 0.5812], ["O", "4e", 0.5, 0.1225, 0.2944], ["O", "4e", 0.5, 0.1269, 0.0951], ["O", "4e", 0.5, 0.1504, 0.7112], ["O", "4e", 0.5, 0.1983, 0.4473]], "relaxed_in": "r²SCAN", "starting_structure": "a calculated one from the Materials Project"}, "ground_state": {"method": "r²SCAN", "program": "dft", "energy_above_hull_meV_per_atom": 7, "magnetic_order": "none"}, "notes_on_the_results": {"notes": ["The line at 30 cm⁻¹ would turn imaginary within the range of volume, so its slope holds only close to the relaxed crystal.", "An imaginary frequency means that in r²SCAN the crystal would distort along that vibration. Moving the atoms along the vibration at 46i cm⁻¹ would lower the space group to C2.", "No shift counts as a value, since the structure is unstable as calculated.", "Its harmonic spectrum, by frozen waves, has a mode of 54i cm⁻¹ at Γ, so the crystal may distort at 0 K, and all of this is for the undistorted structure."]}, "run_times": {"this_property": ["r²SCAN relaxation in a fixed cell, 6 runs (23 atoms, 128 k-points): from 22 s (3 steps) to 38 s (6 steps) on 16 vCPUs (AMD EPYC), summing to 3.3 min.", "r²SCAN DFPT Γ-point phonons with their ground state, 3 runs (23 atoms, 40 k-points): 54 to 65 s each on 16 vCPUs (AMD EPYC), summing to 3.0 min.", "Together these used 1.7 vCPU-hours."]}}